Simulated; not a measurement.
{"fragment": "SiH3", "formula": "SiH3", "covered_by": "Si*, 4 in the cell, or 3.7 a nm²", "face": "Rh(211)", "about": "Part of a network of reactions for the thermal atomic layer deposition of Rh on itself. The slab was cut from the crystal at rev-vdW-DF2's lattice (a = 3.811 Å), and is 8.4 Å thick, with its lowest 50% of atoms held. It has (111) terraces three atoms wide, between (100) steps. In rev-vdW-DF2's tests of this slab with Cl, CO and an adatom, a finer k-mesh than the energies' moved an energy of adsorption by up to 0.02 eV (1.3%), a wider cell (where the site was the same) by 0.006 eV (0.4%), and more held layers by 0.03 eV (1.7%), where the percentages are of those energies' mean size. The clean slab has no moment in rev-vdW-DF2, but r²SCAN+rVV10 has a magnetic state that is 2 meV an atom lower, which isn't used.", "method": "Plane-wave PAW DFT in our DFT code. rev-vdW-DF2 made the structures and vibrations, from starts that learned potentials proposed, and r²SCAN+rVV10, optB88-vdW and RPBE are single points on those structures. optB88-vdW is close kin to rev-vdW-DF2, so their agreement shows little. RPBE has no dispersion, so it binds large fragments too weakly, to the slab and to each other. A star marks what is adsorbed. Energies are electronic, with no zero-point energy unless they say so. PET-MAD ran with D3 dispersion. The slab is Rh72, with its lowest 36 atoms held, in a cell of 1.07 nm² by 25 Å, with a dipole correction. Its k-mesh is 2×2 shifted for structures and 3×3 for energies, which are extrapolated from a Gaussian smearing of 0.2 eV. Each energy had a search for lower electronic states. rev-vdW-DF2's also tested for a magnet, and the other methods have spin only where it found one. In a bond or a structure the slab's atoms are marked (s) and the layer's (l), and z is from the slab's highest atom under the layer alone. Atoms count as bonded within 1.22 times the sum of their covalent radii plus 0.1 Å, and hollows of different stacking aren't told apart. Wavenumbers are with the slab held still, so by the reduced mass the stretch of a bond to one of its atoms is too low, by up to about half where that atom is much the lighter. The layer is held still too, so the stretch of a heavy atom's bond to one of its light atoms can be several times too low. The layer serves as the surface. Its atoms stay near their places in the lowest arrangement found in which all touch the slab, and none of the slab's moves by over about 1.8 Å. Each energy is taken against that layer alone. Whatever the equation names is added to the whole layer. Whether such a layer would form, or last at a process's temperature, isn't tested here.", "the_layer_alone_in_rev-vdW-DF2": {"copies_by_their_bonds": {"Si to 5 Rh": 4}, "contacts_of_bonding_length_between_copies": {"Si–Si": 2}}, "known_errors": ["Against 9 binding energies of H, O and small molecules on Ru, Rh and Ir, derived from measurements, the mean absolute error was 0.33 eV (29% of the mean size) in rev-vdW-DF2, 0.49 (43%) in r²SCAN+rVV10, 0.33 (29%) in optB88-vdW and 0.29 (25%) in RPBE. In rev-vdW-DF2, all of them were too strong. RPBE's error is mostly that of NH₃ and two alkanes, which it binds too weakly or not at all. In rev-vdW-DF2, 7 differences between them of over 0.2 eV (0.61 on average) were 25% off, and 100% had the right sign. So rev-vdW-DF2 missed our pass mark (0.2 eV and 25%, with differences under 50% off and 85% right in sign). Trends between faces are barely tested. No measured case had a halogen, a precursor or a large ligand, or was on Mo or a compound.", "That check is of clean faces. Among spectators only two values were checked, water's binding among O on Ru and CO's barrier to burning among O on Rh (with 0.44 of a layer, against the measured 0.5), and the mean absolute error was 0.18 eV (20% of the mean size) in rev-vdW-DF2, 0.33 (37%) in r²SCAN+rVV10, 0.18 (21%) in optB88-vdW and 0.27 (30%) in RPBE. These are too few for a pass.", "A lower arrangement may exist. A fragment that is no step's reactant has seldom had such a start.", "Of 161 random states and tops on covered faces, a search twice as long from another seed found one lower by over 0.1 eV for 29 (18%), by 1.12 eV at most, and only a higher one for 25. It found one for 1 of the 2 that had none.", "In 14 random cases with no spin in the narrower cells, VASP's r²SCAN+rVV10 gave the saddles' heights over their two ends within 0.008 eV of this program's on average (1.0% of their mean size), and 0.04 eV at worst."], "search": "The learned potential PET-MAD relaxed 32 starts, and then 16 changes to the lowest. Another learned potential relaxed the lowest again, with more starts. DFT relaxed 4 of the proposed structures.", "reaction": "SiH4(g) → SiH3* + 0.5 H2(g)", "its_energy_eV": {"covered": {"rev-vdW-DF2": -2.43, "r²SCAN+rVV10": -2.79, "optB88-vdW": -2.22, "RPBE": -1.76, "range": "1.03 eV, 45% of their mean size (0.57 eV without RPBE)", "signs": "agree"}, "clean": {"rev-vdW-DF2": -2.49, "r²SCAN+rVV10": -2.86, "optB88-vdW": -2.31, "RPBE": -1.9}}, "rise_from_the_clean_face_eV": {"rev-vdW-DF2": 0.06, "r²SCAN+rVV10": 0.08, "optB88-vdW": 0.09, "RPBE": 0.14, "range": "0.08 eV, of values near zero (0.03 eV without RPBE)", "signs": "agree"}, "in_rev-vdW-DF2": {"bonded": "Si to 3 Rh; H to 1 Rh (×2)", "bonded_on_the_clean_face": "Si to 3 Rh; H to 1 Rh (×2)", "bonds_to_the_slab_Å": {"Si1–Rh(s)": [2.29, 2.34, 2.34], "H2–Rh(s)": [1.65], "H3–Rh(s)": [1.65]}, "own_bonds_Å": {"Si1–H2": 1.84, "Si1–H3": 1.84, "Si1–H4": 1.49}, "bader_charge_e": 0.6, "bader_charges_e": {"Si1": 1.74, "H2": -0.26, "H3": -0.26, "H4": -0.62}, "work_function_eV": {"the_layer_alone": 5.2, "with_it": 4.98}, "wavenumbers_cm-1": "207 223 286 289 360 484 537 752 770 1738 1742 2140", "structure_Å": "Si1 0.00 0.00 1.30; H2 -0.49 1.73 1.67; H3 1.79 -0.12 1.67; H4 -0.42 -0.51 2.64; Rh(s) -0.57 -0.69 -0.81; Rh(s) -0.20 1.98 0.06; Rh(s) 1.98 0.20 0.06"}, "doubts": ["Some of these results are doubtful; see the notes after them."], "notes_on_the_results": {"doubts": ["In rev-vdW-DF2 2 of 4 starts of SiH3* didn't stay as they were. The lowest of those became SiH2* + H*, 0.30 eV below the given state, which may be short-lived.", "In rev-vdW-DF2 2 of 3 starts of SiH3* on the clean face didn't stay as they were. The lowest of those became SiH* + 2 H*, 1.29 eV below the given state, which may be short-lived."]}, "run_times": ["a search for a fragment's layers with the learned potential PET-MAD (97 atoms): 4,339 s on 16 vCPUs (AMD EPYC).", "anneals by molecular dynamics, and relaxations with a learned potential, and not DFT (76 atoms): 45 s on one shared H100.", "relaxations with a learned potential, and not DFT, 2 runs (76 to 80 atoms): 1 to 16 s each on one shared H100.", "rev-vdW-DF2 relaxation of a slab in our DFT code, 8 runs (76 to 80 atoms): 52 to 222 s each on 16 vCPUs (AMD EPYC, Intel Xeon).", "rev-vdW-DF2 single point on a slab in our DFT code, with a search for lower electronic states, 3 runs (76 to 80 atoms): 58 to 442 s each on 16 vCPUs (AMD EPYC, Intel Xeon).", "a search for a fragment's poses with the learned potential PET-MAD (80 atoms): 185 s on 16 vCPUs (AMD EPYC).", "r²SCAN+rVV10 single point on a slab in our DFT code, with a search for lower electronic states, 2 runs (76 to 80 atoms): 287 to 461 s each on 16 vCPUs (AMD EPYC, Intel Xeon).", "optB88-vdW single point on a slab in our DFT code, with a search for lower electronic states, 2 runs (76 to 80 atoms): 67 to 198 s each on 16 vCPUs (Intel Xeon).", "RPBE single point on a slab in our DFT code, with a search for lower electronic states, 2 runs (76 to 80 atoms): 55 to 96 s each on 16 vCPUs (AMD EPYC, Intel Xeon).", "rev-vdW-DF2 force constants of an adsorbate by finite differences in our DFT code (80 atoms): 497 s on 16 vCPUs (AMD EPYC)."]}